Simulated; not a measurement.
{"formula": "Zr6Co2Al", "space_group": "Immm", "property": "relaxed structure and formation energy", "method": {"name": "r²SCAN", "program": "dft", "known_error": "On magnetic metals in our tests, it missed measured formation enthalpies by 0.08 eV per atom and volumes by 2% on average. Its competing phases and elements may have used any of our builds. Put on one zero, their energies agreed within 0.13 meV per atom in nine of ten, but about one magnetic run in fifty ended in another state."}, "notes": ["A learned potential took the relaxation's first steps, and DFT finished it. No distortion of lower symmetry was looked for, except any that an order of spins or orbitals brings, so the crystal may be unstable against one.", "The hull is built from a list of measured and predicted phases of these elements, in the same method. Most of those were relaxed by a learned potential and then loosely by DFT, which in a few left the potential's cell as it was.", "In our tests the cohesive energies of 22 transition metals missed by 0.4 eV per atom on average, and a compound carries its elements' errors in proportion.", "The states at the Fermi level are averaged over about 0.1 eV.", "A label such as Zr1 counts that element's sites, in the structure's order.", "The formation energy is relative to ω-Zr (lower in r²SCAN than its usual form), ferromagnetic fcc Co (lower in r²SCAN than its usual form) and fcc Al.", "Our list of phases has no other structure of this formula, so none was compared.", "r²SCAN puts the magnetic metals Cr, Fe and Co too low in energy beside many of their compounds, so one that has been made can seem unstable, most of all where that element is among its competing phases. In our tests, the formation energies of CoSb, Co₂P, Zr₂Co, HfCo₂, FeGe, FeSi and Cr₃Si lay about 0.1 to 0.2 eV per atom above measured ones, but those of Pt's alloys with Cr or Fe (CrPt₃, FePt, FePt₃ and Fe₃Pt) lay about as far below."], "caution": "Some of these results are doubtful; see the notes after them.", "values": {"formation_energy_eV_per_atom": -0.184, "energy_above_hull_meV_per_atom": 95, "cohesive_energy_eV_per_atom": 5.43, "band_gap_eV": 0.0, "states_at_fermi_level_per_eV_per_atom": 0.87, "unenhanced_sommerfeld_coefficient_mJ_per_K2_per_mol_of_atoms": 2.04, "density_g_per_cm3": 6.49, "volume_Å3_per_atom": 19.69, "magnetic_order": "antiferromagnetic", "kind_of_order_is_decided_in_this_method": false, "net_moment_μB_per_formula_unit": 0.0, "dimensions_of_bonding": 3, "is_polar": false, "nearest_neighbours_Å": {"Zr–Co": 2.53, "Zr–Al": 2.84}, "neighbours": {"Zr1": "2 Co at 2.56 and 2.88 Å, 2 Al at 2.84 and 3.10 Å and 9 Zr at 3.12 to 3.47 Å", "Zr2": "3 Co (1 at 2.53 and 2 at 2.71 Å), 1 Al at 3.08 Å and 10 Zr at 3.12 to 3.53 Å", "Zr3": "3 Co (2 at 2.65 and 1 at 2.91 Å), 2 Al at 3.00 and 3.23 Å and 10 Zr at 3.13 to 3.53 Å", "Co1": "8 Zr (2 at 2.56, 4 at 2.71 and 2 at 2.91 Å), 1 Co at 2.70 Å and 1 Al at 2.95 Å", "Co2": "8 Zr (2 at 2.53, 4 at 2.65 and 2 at 2.88 Å) and 1 Co at 2.53 Å", "Al1": "12 Zr (4 at 3.08, 4 at 3.10 and 4 at 3.23 Å) [icosahedron]", "Al2": "8 Zr (4 at 2.84 and 4 at 3.00 Å) and 2 Co at 2.95 Å"}, "lowest_mixture_of_other_formulas": [{"formula": "Zr3Al", "space_group": "Pm-3m", "share_of_atoms": 0.444, "formation_energy_eV_per_atom": -0.309, "structure_is_from": "the Materials Project"}, {"formula": "ZrCo", "space_group": "Pm-3m", "share_of_atoms": 0.444, "formation_energy_eV_per_atom": -0.318, "structure_is_from": "the Materials Project"}, {"formula": "Zr", "share_of_atoms": 0.111}], "energy_above_that_mixture_meV_per_atom": 95}, "structure": {"cell": {"a": 8.547, "b": 8.606, "c": 9.635}, "sites": [["Zr", "8l", 0, 0.2983, 0.2334], ["Zr", "8m", 0.1961, 0, 0.1718], ["Zr", "8n", 0.2991, 0.3179, 0], ["Co", "4g", 0, 0.1568, 0], ["Co", "4i", 0, 0, 0.3686], ["Al", "2b", 0, 0.5, 0.5], ["Al", "2d", 0.5, 0, 0.5]], "relaxed_in": "r²SCAN", "before_relaxation": {"source": "a calculated one from the Alexandria database", "space_group": "Immm", "cell": {"a": 8.508, "b": 8.595, "c": 9.718}, "sites": [["Zr", "8l", 0, 0.2999, 0.2359], ["Zr", "8m", 0.1979, 0, 0.1727], ["Zr", "8n", 0.298, 0.3139, 0], ["Co", "4g", 0, 0.155, 0], ["Co", "4i", 0, 0, 0.3713], ["Al", "2b", 0, 0.5, 0.5], ["Al", "2d", 0.5, 0, 0.5]]}}, "notes_on_the_results": {"notes": ["The magnetic order is undecided, since the lowest states are too close to rank with confidence. DFT often gives a metal weak moments that the real one lacks, so this one's may not be real."]}, "run_times": {"relaxation_and_ground_state": ["The learned potential PET-OMat, first guess at the structure, which DFT may not use (18 atoms): 9 s on 4 vCPUs (Intel Xeon).", "r²SCAN single point, 2 runs (18 atoms): 30 s (5×5×5 k-mesh, light settings) and 78 s (3×3×3 k-mesh, spin-polarised) on 4 vCPUs (Intel Xeon).", "r²SCAN single point, 12 runs (spin-polarised): from 22 s (18 atoms, 128 k-points, light settings) to 8.0 min (36 atoms, 64 k-points, light settings) on 16 vCPUs (Intel Xeon), summing to 30 min.", "r²SCAN relaxation, 2 runs (18 atoms, spin-polarised): 1.8 min (5×5×5 k-mesh, 9 steps) and 2.7 min (108 k-points, 6 steps) on 16 vCPUs (Intel Xeon).", "r²SCAN single point with band energies (18 atoms, 256 k-points, bands at 102 k-points, spin-polarised): 3.3 min on 16 vCPUs (Intel Xeon).", "Together these used 10 vCPU-hours."]}}